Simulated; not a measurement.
{"formula": "Ge", "space_group": "Fd-3m", "property": "the elastic constants, and the bulk, shear and Young's moduli", "method": {"name": "small strains, starting from the crystal as relaxed in MS2", "program": "VASP 6.6.1", "run_in": "MS2", "as_run": ["VASP strained the relaxed crystal, in MS2."], "in_general": "The cell is strained slightly along each independent direction, its atoms are relaxed, and the elastic constants are read from the stresses, in the ground state's own method and magnetic order. The moduli are Hill's means for a dense polycrystal at 0 K. They say how a perfect crystal gives at first, and nothing of when it yields or breaks. Our DFT code, VASP or ABINIT gives the forces and stresses, and our own scripts fit the constants to them. Outside our DFT code they also relax the atoms, and they correct VASP's stress for its cutoff."}, "notes": ["VASP strained the relaxed crystal, in MS2."], "values": {"bulk_modulus_in_GPa": 74, "shear_modulus_in_GPa": 55, "Young's_modulus_in_GPa": 132}, "structure": {"origin_choice": 2, "cell": {"a": 5.638}, "sites": [["Ge", "8a", 0.125, 0.125, 0.125]], "relaxed_in": "MS2", "starting_structure": "a measured one from the Crystallography Open Database"}, "notes_on_the_results": {"notes": ["Elastic constants in GPa (atoms relaxed under strains of about 1%): C₁₁ = 128, C₁₂ = 47.3, C₄₄ = 67.3.", "A polycrystal, by Hill's mean: bulk modulus 74.4 GPa, shear modulus 54.9 GPa, Young's modulus 132 GPa, Poisson's ratio 0.20."]}, "run_times": {"this_calculation": ["The learned potential PET-OMat, finite-difference Hessian to precondition DFT's relaxation, 2 runs (2 atoms): 10 to 11 s each on 4 vCPUs (Intel Xeon).", "VASP, MS2 relaxation in a fixed cell for the elastic constants, 2 runs (2 atoms, 11×11×11 k-mesh): 1.9 min (2 steps) and 2.6 min (3 steps) on 16 vCPUs.", "Together these used 73 vCPU-minutes."]}}